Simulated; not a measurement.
{"property": "binding of a point defect to a dislocation", "host": "ZnTe", "host_structure": "zinc-blende", "dislocation": "perfect screw dislocation", "burgers_vector": "1/2⟨110⟩, 4.32 Å long", "line": "⟨110⟩", "form": "another bonding, which relaxed from the start 'glide set, reconstructed with a double period'", "defect": "interstitial H", "series": ["Interstitials at the perfect screw dislocation (glide set) in ZnTe, by defect", "Interstitial H at the dislocations of ZnTe, by dislocation"], "definition": "The defect's energy in the perfect crystal less that at its best place found at the core, each over the same cell without it, so that a positive value means attraction. The defect is defined by the atoms added and removed, and may take any shape. The main value has the Fermi level at the middle of each method's own gap, and on each side the charge that HSE06 makes stable there, among those found. The cores' own bands keep their filling.", "cell": "A periodic cell of 576 atoms, 17.3 Å long along the line, has two straight dislocations of opposite sign. Each lies 21 Å from the nearest other, and the cell was strained to cancel its mean stress, except along the line. They were begun undissociated, and the cell is too small for widely split partials. One dislocation takes the defect.", "method": "Plane-wave PAW DFT in our DFT code, at 0 K, with no vibrations or spin–orbit coupling. Every run has a cutoff of 330 eV (the middle of its fade, and below the program's default for many elements), with our DFT code's larger frozen core for Te, and Gaussian smearing of 0.01 eV. r²SCAN relaxed the structures, at its own lattice. The values in HSE06 and a dielectric-dependent r²SCAN hybrid (12.7% exact exchange, which is 1/ε∞ in r²SCAN) are single points on those. Each supercell's energy follows our DFT code's search for lower electronic states, magnetic ones included. The reference is a perfect supercell of 576 atoms with the same length along the line. Forces are under 0.02 eV/Å, at the k-point (¼, ¼, ¼). Charged cells have Kumagai and Oba's correction, with r²SCAN's static permittivity (a mean of 10.5), and the two cells are aligned by the potential at the atoms farthest from the cores. A charge counts only where our own test finds its carriers bound to the defect, and not spread through the cell or along a core. A carrier that only a hybrid's own relaxation would trap is missed.", "search": "At the core the learned potential PET-MAD made 96 relaxations, from unlike hollows and other places and from random leaps. At each charge of the main search another learned potential relaxed 76 starts. DFT relaxed 17 structures: the lowest of those, and at other charges its own lowest. The perfect crystal was searched likewise, with 15 in DFT.", "known_errors": "This kind of calculation missed its small check against measurements. In Si, r²SCAN binds neutral O 44% and neutral B 90% more strongly than measured, and neutral Au 53% more weakly, though measurements average over sites. A weaker check of sites, mostly against images of nitride alloys, passed with 9 of 10: in eight cases in GaN, AlN and diamond (four from one experiment) r²SCAN puts the solute on the observed side of the core, as its size alone would, and in GaN it picks the dislocation that gathers more Al, but not the one that gathers more Mg. Binding energies in other hosts, and the charge levels, are unchecked. In 15 repeats, a cell with 1.8 times the atoms changed r²SCAN's binding by 0.025 eV (3%) on average, and by up to 0.08 eV (20%) for a charged dopant in GaAs. In 5, a longer line changed it by 0.016 eV (1%) on average. In 29 random cases, two searches from different seeds, one twice as wide and neither with exchanges of atoms, gave main values within 0.05 eV in 25. For a vacancy and an interstitial in SiC they differed by 0.6 and 0.7 eV (19 and 66%). In 6 cases the energy at some charge differed by over 0.1 eV, so the other charges and the levels are less sure. On 67 bindings in 14 semiconductors, r²SCAN in VASP differed by 0.024 eV (2%) on average, and at most by 0.18 eV (43%), for Cu in InP. That leaves out five in which VASP ended in another spin state, and those in which it gave no value. In 58 tests of r²SCAN, PBEsol and RPBE on small cells, these settings gave forces within 0.5% of those at 600 eV with the default cores.", "charge": {"at_the_core": -1, "in_the_perfect_crystal": 1}, "binding_energy_eV": {"r²SCAN": 1.69, "HSE06": 1.45, "dielectric-dependent r²SCAN hybrid": 1.69}, "agreement": "All find attraction. They span 0.24 eV, or 15% of their mean size.", "by_charge": {"+3": {"r²SCAN at the core": "leaves holes in a band", "r²SCAN in the perfect crystal": "leaves holes in a band"}, "+1": {"r²SCAN at the core": "1 Te at 1.75 Å, 0.0 μB", "r²SCAN in the perfect crystal": "1 Te + 1 Zn at 1.69–2.02 Å, 0.0 μB", "binding_eV": {"r²SCAN": 0.91, "HSE06": 0.92}}, "0": {"r²SCAN at the core": "2 Zn at 1.64–1.65 Å, 1.0 μB", "r²SCAN in the perfect crystal": "1 Zn + 1 Te at 1.62–2.00 Å, 1.0 μB", "binding_eV": {"r²SCAN": 1.62}}, "−1": {"r²SCAN at the core": "2 Zn at 1.65 Å, 0.0 μB", "r²SCAN in the perfect crystal": "2 Zn at 1.71–1.72 Å, 0.0 μB", "binding_eV": {"r²SCAN": 1.54, "HSE06": 1.5}}, "−3": {"r²SCAN at the core": "changes the other dislocation's bonds, probably by passing carriers to it", "r²SCAN in the perfect crystal": "leaves electrons in a band"}}, "charge_levels": {"about": "Transitions between the charges that count, in eV above the perfect crystal's valence edge, so with no shallow, hydrogen-like ones. HSE06 has only the charges that r²SCAN makes stable, or nearly so, in or near its gap, at the core or in the crystal. The core's are given only within the window in which the clean core stays neutral, as judged by the clean array's bands and by opening or forming a bond to trap two carriers, with like trials of one. Here it's narrowed by a deeper trap, which separate runs found by relaxing a guest's charged form without the guest.", "r²SCAN": {"crystal's_gap": 1.8, "in_the_perfect_crystal": {"+1/−1": 0.82}, "window": [0.12, 1.45], "at_the_core": {"+1/−1": 0.51}, "binding_eV_with_the_Fermi_level_at_the_window's_ends": [0.91, 1.54]}, "HSE06": {"crystal's_gap": 2.24, "in_the_perfect_crystal": {"+1/−1": 1.14}, "window": [0.3, 1.84], "at_the_core": {"+1/−1": 0.85}, "binding_eV_with_the_Fermi_level_at_the_window's_ends": [0.92, 1.5]}}, "by_place": {"about": "r²SCAN's binding at each unlike place that it relaxed, with the charge +1 there and in the perfect crystal.", "columns": ["x from the core's middle (Å)", "y", "the clean site's volume (% over the crystal's)", "nearest atoms", "binding (eV)"], "rows": [[4.5, -0.8, -0.7, "1 Te at 1.75 Å", 0.91], [3.9, -0.7, 1.0, "1 Te at 1.67 Å", 0.86], [0.9, -0.6, 6.2, "1 Te at 1.69 Å", 0.85], [-0.7, 0.1, 7.8, "2 Zn at 1.66–1.70 Å", 0.72]]}, "structures_in_r²SCAN": {"about": "Of the main states. Atoms are given in Å from the guest, with z along the line, and at the core y normal to {111}. The crystal's nearest neighbours are 2.65 Å apart. An interstitial's clean site is the six nearest atoms of the clean cell. A Löwdin charge depends on its basis, and suits only a comparison of the two places.", "clean_core": {"period_ang": 4.32, "in_8.65_ang_of_line": {"rings_of_3_4_5_or_7_atoms": {}, "atoms_without_their_four_usual_neighbours": {"Te bonded to 3 Zn": 2, "Zn bonded to 3 Te": 2}}, "shortest_and_longest_bonds_ang": {"Zn–Te": [2.5, 2.8]}, "least_and_greatest_bond_angle_deg": [86, 134]}, "at_the_core": {"ang_from_the_core's_middle": 1.6, "clean_site's_Voronoi_volume_percent_over_the_crystal's": 5.9, "electron's_potential_energy_at_the_clean_site_over_the_far_atoms'_eV": -0.02, "nearest_atoms": "2 Zn at 1.65 Å", "host_atoms_that_moved_over_0.3_bonds": 1, "Lowdin_charge_e": -0.63, "moment_added_to_the_cell_muB": 0.0, "charge_correction_eV": 0.06, "atoms": ["H 0.00 0.00 0.00", "Zn 0.12 -0.25 -1.62", "Zn 0.20 -0.04 1.64", "Te -2.22 -1.37 -1.74", "Te 0.46 2.51 1.96", "Te 2.39 -1.37 1.68", "Zn -3.29 -0.41 0.45", "Te 0.36 2.31 -2.42", "Zn -0.81 3.26 -0.21", "Te -1.93 -1.24 2.64", "Zn 3.54 -0.58 -0.66", "Te 2.17 -1.28 -2.75", "Te -3.27 2.25 0.07", "Zn -1.82 -3.96 -1.18", "Zn 3.01 3.16 1.42", "Te 4.14 2.11 -0.78"]}, "in_the_perfect_crystal": {"nearest_atoms": "1 Te + 1 Zn at 1.69–2.02 Å", "host_atoms_that_moved_over_0.3_bonds": 0, "Lowdin_charge_e": -0.1, "moment_added_to_the_cell_muB": 0.0, "charge_correction_eV": 0.06, "atoms": ["H 0.00 0.00 0.00", "Te 0.02 1.69 0.00", "Zn 0.02 -2.02 0.00", "Te -2.54 -2.28 0.00", "Te 1.30 -2.28 -2.22", "Te 1.30 -2.28 2.22", "Zn -1.31 2.26 2.30", "Zn -1.31 2.26 -2.30", "Zn 2.68 2.25 0.00", "Te -3.74 1.29 2.16", "Te -3.75 1.29 -2.16", "Te 0.02 1.29 4.34", "Te 0.02 1.29 -4.34", "Te 3.77 1.29 2.18", "Te 3.77 1.29 -2.18", "Zn -3.74 -1.36 2.21", "Zn -3.74 -1.36 -2.21", "Zn -0.02 -1.36 4.35", "Zn -0.02 -1.36 -4.35", "Zn 3.81 -1.36 -2.15", "Zn 3.81 -1.36 2.15"]}}, "run_times": ["r²SCAN relaxation of the host alone in the dipole's cell, with a search for lower electronic states, in our DFT code (576 atoms): 56 s on one H100.", "a search of a defect's sites and shapes, with the learned potential PET-MAD, 2 runs (576 atoms): 206 to 775 s each on 16 vCPUs (AMD EPYC, Intel Xeon).", "r²SCAN relaxation of the defect in the dipole's cell, with a search for lower electronic states, in our DFT code, 17 runs (577 atoms): 59 to 207 s each on one H100.", "relaxations with a learned potential, and not DFT, 10 runs (577 atoms): 14 to 31 s each on one shared H100.", "r²SCAN relaxation of the host after the guest has left, in the dipole's cell, with a search for lower electronic states, in our DFT code, 7 runs (576 atoms): 56 to 72 s each on one H100.", "HSE06 single point of the defect in the dipole's cell, with a search for lower electronic states, in our DFT code, 3 runs (577 atoms): 131 to 138 s each on one H100.", "HSE06 single point of the host alone in the dipole's cell, with a search for lower electronic states, in our DFT code (576 atoms): 124 s on one H100.", "r²SCAN relaxation of carriers that the clean core traps, in the dipole's cell, with a search for lower electronic states, in our DFT code, 8 runs (576 atoms): 65 to 171 s each on one H100.", "HSE06 single point of carriers that the clean core traps, in the dipole's cell, with a search for lower electronic states, in our DFT code (576 atoms): 128 s on one H100.", "dielectric-dependent r²SCAN hybrid single point of the defect in the dipole's cell, with a search for lower electronic states, in our DFT code (577 atoms): 195 s on one H100.", "dielectric-dependent r²SCAN hybrid single point of the host alone in the dipole's cell, with a search for lower electronic states, in our DFT code (576 atoms): 191 s on one H100.", "r²SCAN relaxation of the host alone in the perfect supercell, with a search for lower electronic states, in our DFT code (576 atoms): 49 s on one H100.", "r²SCAN relaxation of the defect in the perfect supercell, with a search for lower electronic states, in our DFT code, 15 runs (577 atoms): 54 to 150 s each on one H100.", "HSE06 single point of the defect in the perfect supercell, with a search for lower electronic states, in our DFT code, 2 runs (577 atoms): 128 to 139 s each on one H100.", "HSE06 single point of the host alone in the perfect supercell, with a search for lower electronic states, in our DFT code (576 atoms): 127 s on one H100.", "dielectric-dependent r²SCAN hybrid single point of the defect in the perfect supercell, with a search for lower electronic states, in our DFT code (577 atoms): 186 s on one H100.", "dielectric-dependent r²SCAN hybrid single point of the host alone in the perfect supercell, with a search for lower electronic states, in our DFT code (576 atoms): 191 s on one H100."]}